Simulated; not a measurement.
{"material": "amorphous Nb₀.₈B₀.₂O₂.₃ on GaN", "family": "amorphous insulators on GaN and silicon carbide", "design": {"channel": "GaN", "host": "Nb", "guest": "B", "share": 0.2, "nitrogen": 0}, "what": "one periodic stack of amorphous Nb₀.₈B₀.₂O₂.₃ and GaN(0001), with two interfaces", "formula": "Ga120Nb27B7H18N120O87", "method": "Quenched from the melt with the learned potential PET-MAD, and partly relaxed in r²SCAN with the channel's inner planes held. The barriers use this stack's line-up, HSE06 edges for the channel, and dielectric-dependent PBE0 edges for the vibrating glass. The channel is two mirrored halves, whose backs are capped with hydrogen and face each other across a gap.", "check_against_measurements": {"summary": "Barriers for holes were compared with 18 photoemission values from three groups, mostly of simple oxides on GaN. A change of insulator within one group's values was 0.63 eV off, against 1.03 eV for predicting no change, but among the metal oxides alone it was hardly better than predicting no change. Barriers for electrons failed the same check (1.6 eV off, no better than no change), and oxynitrides, the interface's own dipole and the other properties are unchecked.", "properties": {"barrier for holes": {"bar": "missed, with an error in a change of 0.63 eV, where 0.5 was allowed and predicting no change gives 1.03", "least_change_taken_as_resolved": "0.65 eV"}}, "failed": {"barrier for electrons": "an error in a change of 1.63 eV, against a bar of 0.50 and 1.60 for predicting no change"}}, "known_limit": "Against 12 measured cases on GaN and SiC, ten of this method's conduction edges were within about 0.8 eV, as often high as low. MgO's was about 3 eV too low, and that of an oxide of Al and Ti 1.5 eV too high. So a change in the barrier for electrons between insulators was no better than predicting none.", "caveats": ["By our own rule, a cell is partly crystallised if its cations' strongest Bragg peak is over half a perfect crystal's. Glassy ones have 0.15 to 0.4 of it, and some lie between.", "The hybrid's gaps of these glasses can miss those of real films by about 2 eV either way. Silica's is 9.9 eV against a measured 8.9 (Afanas'ev and Stesmans, 2000), and MgO's barriers on GaN are 2.3 eV for holes and 0.1 for electrons, against a measured 1.2 and 2.8 (Supardan and colleagues, 2019)."], "quench_ps": 13.8, "partly_crystallised": false, "strongest_bragg_peak_of_the_cations": 0.223, "barriers_ev": {"electrons": 0.437, "holes": 1.535}, "r2scan_gap_at_one_k_point_ev": 2.021, "largest_force_left_ev_angstrom": 0.446, "structure_from_learned_potential": {"lattice_angstrom": [[9.567, 5.524, 0.0], [-9.567, 5.524, 0.0], [0.0, 0.0, 54.245]], "sites_fractional": [["Ga", 0.0051, 0.5033, 0.5169], ["Ga", 0.1672, 0.8366, 0.5173], ["Ga", 0.0073, 0.0002, 0.5188], ["Ga", 0.1738, 0.3373, 0.5178], ["Ga", 0.336, 0.6694, 0.5156], ["Ga", 0.3384, 0.1714, 0.5175], ["Ga", 0.5034, 0.5101, 0.5145], ["Ga", 0.669, 0.8345, 0.517], ["Ga", 0.5059, 0.0001, 0.5173], ["Ga", 0.6692, 0.3362, 0.5112], ["Ga", 0.8312, 0.6695, 0.5174], ["Ga", 0.8408, 0.1715, 0.519], ["N", 0.1682, 0.6709, 0.5055], ["N", 0.34, 0.005, 0.5063], ["N", 0.171, 0.169, 0.5058], ["N", 0.3331, 0.5028, 0.5041], ["N", 0.5035, 0.8352, 0.5042], ["N", 0.5036, 0.3388, 0.5047], ["N", 0.6702, 0.6716, 0.5036], ["N", 0.8397, 0.0042, 0.5073], ["N", 0.6727, 0.1701, 0.5058], ["N", 0.837, 0.5037, 0.5056], ["N", 0.9989, 0.8321, 0.5052], ["N", 0.0064, 0.3367, 0.5058], ["Ga", 0.1671, 0.6677, 0.4694], ["Ga", 0.3343, 0.0006, 0.4699], ["Ga", 0.1667, 0.1668, 0.4698], ["Ga", 0.3323, 0.5, 0.4688], ["Ga", 0.5007, 0.8332, 0.469], ["Ga", 0.4988, 0.3336, 0.4684], ["Ga", 0.6676, 0.6679, 0.4686], ["Ga", 0.8347, 0.0005, 0.4704], ["Ga", 0.6676, 0.1651, 0.4691], ["Ga", 0.8355, 0.5026, 0.4689], ["Ga", 0.9997, 0.8335, 0.4696], ["Ga", 0.0012, 0.3335, 0.4698], ["N", 0.0, 0.5, 0.4576], ["N", 0.1667, 0.8333, 0.4576], ["N", 0.0, 0.0, 0.4576], ["N", 0.1667, 0.3333, 0.4576], ["N", 0.3333, 0.6667, 0.4576], ["N", 0.3333, 0.1667, 0.4576], ["N", 0.5, 0.5, 0.4576], ["N", 0.6667, 0.8333, 0.4576], ["N", 0.5, 0.0, 0.4576], ["N", 0.6667, 0.3333, 0.4576], ["N", 0.8333, 0.6667, 0.4576], ["N", 0.8333, 0.1667, 0.4576], ["Ga", 0.0, 0.5, 0.4215], ["Ga", 0.1667, 0.8333, 0.4215], ["Ga", 0.0, 0.0, 0.4215], ["Ga", 0.1667, 0.3333, 0.4215], ["Ga", 0.3333, 0.6667, 0.4215], ["Ga", 0.3333, 0.1667, 0.4215], ["Ga", 0.5, 0.5, 0.4215], ["Ga", 0.6667, 0.8333, 0.4215], ["Ga", 0.5, 0.0, 0.4215], ["Ga", 0.6667, 0.3333, 0.4215], ["Ga", 0.8333, 0.6667, 0.4215], ["Ga", 0.8333, 0.1667, 0.4215], ["N", 0.1667, 0.6667, 0.4097], ["N", 0.3333, 1.0, 0.4097], ["N", 0.1667, 0.1667, 0.4097], ["N", 0.3333, 0.5, 0.4097], ["N", 0.5, 0.8333, 0.4097], ["N", 0.5, 0.3333, 0.4097], ["N", 0.6667, 0.6667, 0.4097], ["N", 0.8333, 1.0, 0.4097], ["N", 0.6667, 0.1667, 0.4097], ["N", 0.8333, 0.5, 0.4097], ["N", 0.0, 0.8333, 0.4097], ["N", 1.0, 0.3333, 0.4097], ["Ga", 0.1667, 0.6667, 0.3736], ["Ga", 0.3333, 1.0, 0.3736], ["Ga", 0.1667, 0.1667, 0.3736], ["Ga", 0.3333, 0.5, 0.3736], ["Ga", 0.5, 0.8333, 0.3736], ["Ga", 0.5, 0.3333, 0.3736], ["Ga", 0.6667, 0.6667, 0.3736], ["Ga", 0.8333, 1.0, 0.3736], ["Ga", 0.6667, 0.1667, 0.3736], ["Ga", 0.8333, 0.5, 0.3736], ["Ga", 0.0, 0.8333, 0.3736], ["Ga", 1.0, 0.3333, 0.3736], ["N", 0.0, 0.5, 0.3618], ["N", 0.1667, 0.8333, 0.3618], ["N", 0.0, 0.0, 0.3618], ["N", 0.1667, 0.3333, 0.3618], ["N", 0.3333, 0.6667, 0.3618], ["N", 0.3333, 0.1667, 0.3618], ["N", 0.5, 0.5, 0.3618], ["N", 0.6667, 0.8333, 0.3618], ["N", 0.5, 0.0, 0.3618], ["N", 0.6667, 0.3333, 0.3618], ["N", 0.8333, 0.6667, 0.3618], ["N", 0.8333, 0.1667, 0.3618], ["Ga", 0.0, 0.5, 0.3257], ["Ga", 0.1667, 0.8333, 0.3257], ["Ga", 0.0, 0.0, 0.3257], ["Ga", 0.1667, 0.3333, 0.3257], ["Ga", 0.3333, 0.6667, 0.3257], ["Ga", 0.3333, 0.1667, 0.3257], ["Ga", 0.5, 0.5, 0.3257], ["Ga", 0.6667, 0.8333, 0.3257], ["Ga", 0.5, 0.0, 0.3257], ["Ga", 0.6667, 0.3333, 0.3257], ["Ga", 0.8333, 0.6667, 0.3257], ["Ga", 0.8333, 0.1667, 0.3257], ["N", 0.1667, 0.6667, 0.3139], ["N", 0.3333, 1.0, 0.3139], ["N", 0.1667, 0.1667, 0.3139], ["N", 0.3333, 0.5, 0.3139], ["N", 0.5, 0.8333, 0.3139], ["N", 0.5, 0.3333, 0.3139], ["N", 0.6667, 0.6667, 0.3139], ["N", 0.8333, 1.0, 0.3139], ["N", 0.6667, 0.1667, 0.3139], ["N", 0.8333, 0.5, 0.3139], ["N", 0.0, 0.8333, 0.3139], ["N", 1.0, 0.3333, 0.3139], ["H", 0.3333, 1.0, 0.2951], ["H", 0.1667, 0.1667, 0.2951], ["H", 0.3333, 0.5, 0.2951], ["H", 0.5, 0.8333, 0.2951], ["H", 0.6667, 0.6667, 0.2951], ["H", 0.6667, 0.1667, 0.2951], ["H", 0.8333, 0.5, 0.2951], ["H", 0.0, 0.8333, 0.2951], ["H", 1.0, 0.3333, 0.2951], ["Ga", 0.9988, 0.5044, 0.0007], ["Ga", 0.1679, 0.8374, 0.9994], ["Ga", 0.0037, 0.0046, 0.9993], ["Ga", 0.169, 0.3349, 0.9999], ["Ga", 0.3243, 0.6612, 0.998], ["Ga", 0.3379, 0.172, 1.0], ["Ga", 0.5018, 0.5123, 0.0006], ["Ga", 0.6695, 0.8375, 0.9984], ["Ga", 0.499, 0.0016, 0.0006], ["Ga", 0.6721, 0.3339, 0.0019], ["Ga", 0.8292, 0.6645, 0.0018], ["Ga", 0.8306, 0.1647, 0.9983], ["N", 0.1654, 0.6713, 0.012], ["N", 0.3332, 0.003, 0.0123], ["N", 0.1703, 0.1702, 0.012], ["N", 0.3294, 0.5013, 0.0125], ["N", 0.4957, 0.83, 0.0099], ["N", 0.505, 0.3421, 0.0108], ["N", 0.6692, 0.6748, 0.0129], ["N", 0.8365, 0.0024, 0.0113], ["N", 0.6678, 0.1647, 0.0127], ["N", 0.8349, 0.5011, 0.0135], ["N", 0.9986, 0.8339, 0.011], ["N", 0.9987, 0.3337, 0.0102], ["Ga", 0.1672, 0.6678, 0.0476], ["Ga", 0.3333, 0.0002, 0.0479], ["Ga", 0.1672, 0.1673, 0.0477], ["Ga", 0.3324, 0.5005, 0.0479], ["Ga", 0.4992, 0.832, 0.0467], ["Ga", 0.5005, 0.3347, 0.0475], ["Ga", 0.667, 0.6683, 0.0481], ["Ga", 0.8337, 0.0001, 0.0472], ["Ga", 0.6673, 0.1659, 0.0481], ["Ga", 0.8341, 0.5002, 0.0487], ["Ga", 0.0003, 0.8338, 0.0474], ["Ga", 0.9995, 0.3328, 0.047], ["N", 0.0, 0.5, 0.0597], ["N", 0.1667, 0.8333, 0.0597], ["N", 0.0, 0.0, 0.0597], ["N", 0.1667, 0.3333, 0.0597], ["N", 0.3333, 0.6667, 0.0597], ["N", 0.3333, 0.1667, 0.0597], ["N", 0.5, 0.5, 0.0597], ["N", 0.6667, 0.8333, 0.0597], ["N", 0.5, 0.0, 0.0597], ["N", 0.6667, 0.3333, 0.0597], ["N", 0.8333, 0.6667, 0.0597], ["N", 0.8333, 0.1667, 0.0597], ["Ga", 0.0, 0.5, 0.0958], ["Ga", 0.1667, 0.8333, 0.0958], ["Ga", 0.0, 0.0, 0.0958], ["Ga", 0.1667, 0.3333, 0.0958], ["Ga", 0.3333, 0.6667, 0.0958], ["Ga", 0.3333, 0.1667, 0.0958], ["Ga", 0.5, 0.5, 0.0958], ["Ga", 0.6667, 0.8333, 0.0958], ["Ga", 0.5, 0.0, 0.0958], ["Ga", 0.6667, 0.3333, 0.0958], ["Ga", 0.8333, 0.6667, 0.0958], ["Ga", 0.8333, 0.1667, 0.0958], ["N", 0.1667, 0.6667, 0.1076], ["N", 0.3333, 1.0, 0.1076], ["N", 0.1667, 0.1667, 0.1076], ["N", 0.3333, 0.5, 0.1076], ["N", 0.5, 0.8333, 0.1076], ["N", 0.5, 0.3333, 0.1076], ["N", 0.6667, 0.6667, 0.1076], ["N", 0.8333, 1.0, 0.1076], ["N", 0.6667, 0.1667, 0.1076], ["N", 0.8333, 0.5, 0.1076], ["N", 0.0, 0.8333, 0.1076], ["N", 1.0, 0.3333, 0.1076], ["Ga", 0.1667, 0.6667, 0.1436], ["Ga", 0.3333, 1.0, 0.1436], ["Ga", 0.1667, 0.1667, 0.1436], ["Ga", 0.3333, 0.5, 0.1436], ["Ga", 0.5, 0.8333, 0.1436], ["Ga", 0.5, 0.3333, 0.1436], ["Ga", 0.6667, 0.6667, 0.1436], ["Ga", 0.8333, 1.0, 0.1436], ["Ga", 0.6667, 0.1667, 0.1436], ["Ga", 0.8333, 0.5, 0.1436], ["Ga", 0.0, 0.8333, 0.1436], ["Ga", 1.0, 0.3333, 0.1436], ["N", 0.0, 0.5, 0.1554], ["N", 0.1667, 0.8333, 0.1554], ["N", 0.0, 0.0, 0.1554], ["N", 0.1667, 0.3333, 0.1554], ["N", 0.3333, 0.6667, 0.1554], ["N", 0.3333, 0.1667, 0.1554], ["N", 0.5, 0.5, 0.1554], ["N", 0.6667, 0.8333, 0.1554], ["N", 0.5, 0.0, 0.1554], ["N", 0.6667, 0.3333, 0.1554], ["N", 0.8333, 0.6667, 0.1554], ["N", 0.8333, 0.1667, 0.1554], ["Ga", 0.0, 0.5, 0.1915], ["Ga", 0.1667, 0.8333, 0.1915], ["Ga", 0.0, 0.0, 0.1915], ["Ga", 0.1667, 0.3333, 0.1915], ["Ga", 0.3333, 0.6667, 0.1915], ["Ga", 0.3333, 0.1667, 0.1915], ["Ga", 0.5, 0.5, 0.1915], ["Ga", 0.6667, 0.8333, 0.1915], ["Ga", 0.5, 0.0, 0.1915], ["Ga", 0.6667, 0.3333, 0.1915], ["Ga", 0.8333, 0.6667, 0.1915], ["Ga", 0.8333, 0.1667, 0.1915], ["N", 0.1667, 0.6667, 0.2033], ["N", 0.3333, 1.0, 0.2033], ["N", 0.1667, 0.1667, 0.2033], ["N", 0.3333, 0.5, 0.2033], ["N", 0.5, 0.8333, 0.2033], ["N", 0.5, 0.3333, 0.2033], ["N", 0.6667, 0.6667, 0.2033], ["N", 0.8333, 1.0, 0.2033], ["N", 0.6667, 0.1667, 0.2033], ["N", 0.8333, 0.5, 0.2033], ["N", 0.0, 0.8333, 0.2033], ["N", 1.0, 0.3333, 0.2033], ["H", 0.3333, 1.0, 0.2221], ["H", 0.1667, 0.1667, 0.2221], ["H", 0.3333, 0.5, 0.2221], ["H", 0.5, 0.8333, 0.2221], ["H", 0.6667, 0.6667, 0.2221], ["H", 0.6667, 0.1667, 0.2221], ["H", 0.8333, 0.5, 0.2221], ["H", 0.0, 0.8333, 0.2221], ["H", 1.0, 0.3333, 0.2221], ["Nb", 0.6638, 0.6628, 0.5737], ["O", 0.1296, 0.1076, 0.6818], ["O", 0.207, 0.2078, 0.926], ["O", 0.7346, 0.2909, 0.6967], ["Nb", 0.2857, 0.3272, 0.7383], ["O", 0.4736, 0.2668, 0.6854], ["O", 0.202, 0.8556, 0.7819], ["O", 0.8216, 0.133, 0.9646], ["O", 0.7691, 0.5938, 0.9705], ["O", 0.2543, 0.6277, 0.9654], ["O", 0.0515, 0.0296, 0.9663], ["B", 0.6306, 0.2743, 0.5964], ["O", 0.9413, 0.7982, 0.8029], ["O", 0.4959, 0.5882, 0.9708], ["Nb", 0.232, 0.3895, 0.9331], ["O", 0.9317, 0.6748, 0.9318], ["B", 0.2095, 0.5598, 0.6564], ["O", 0.8732, 0.2151, 0.5519], ["Nb", 0.9141, 0.361, 0.574], ["O", 0.5062, 0.0328, 0.9675], ["O", 0.0454, 0.3387, 0.5952], ["O", 0.2761, 0.32, 0.6564], ["O", 0.1304, 0.3369, 0.8995], ["B", 0.8263, 0.2566, 0.6951], ["O", 0.0257, 0.2196, 0.6425], ["Nb", 0.5583, 0.696, 0.9419], ["O", 0.743, 0.4377, 0.7381], ["O", 0.3801, 0.2212, 0.5508], ["O", 0.2048, 0.6423, 0.7814], ["O", 0.7139, 0.3216, 0.9688], ["Nb", 0.1595, 0.344, 0.6208], ["O", 0.3443, 0.6865, 0.5496], ["Nb", 0.2672, 0.8653, 0.6535], ["O", 0.1386, 0.8262, 0.6262], ["O", 0.3557, 0.1719, 0.9659], ["Nb", 0.3342, 0.0088, 0.6046], ["O", 0.1118, 0.4829, 0.9331], ["O", 0.1462, 0.4561, 0.6729], ["O", 0.9626, 0.1357, 0.7778], ["Nb", 0.3096, 0.1702, 0.667], ["O", 0.2226, 0.3528, 0.551], ["O", 0.233, 0.5311, 0.6326], ["O", 0.8597, 0.5424, 0.8523], ["Nb", 0.7775, 0.4783, 0.947], ["O", 0.9057, 0.2081, 0.6893], ["O", 0.1526, 0.8311, 0.8382], ["Nb", 0.5192, 0.1603, 0.9436], ["O", 0.5699, 0.8543, 0.9255], ["O", 0.5783, 0.3104, 0.8721], ["O", 0.6808, 0.3493, 0.6177], ["Nb", 0.3724, 0.3606, 0.5683], ["O", 0.7526, 0.5923, 0.8918], ["B", 0.124, 0.5529, 0.9556], ["O", 0.0713, 0.9492, 0.9176], ["O", 0.1979, 0.3504, 0.9661], ["Nb", 0.041, 0.6727, 0.8601], ["O", 0.1848, 0.9923, 0.5854], ["Nb", 0.1338, 0.2147, 0.7858], ["O", 0.1494, 0.3582, 0.8096], ["Nb", 0.4812, 0.8215, 0.5686], ["O", 0.8453, 0.9362, 0.9168], ["O", 0.0333, 0.0824, 0.8744], ["O", 0.1684, 0.0943, 0.8061], ["O", 0.1904, 0.3257, 0.7096], ["Nb", 0.0278, 0.1052, 0.9054], ["O", 0.2786, 0.9784, 0.679], ["Nb", 0.1002, 0.2631, 0.6779], ["O", 0.1664, 0.8618, 0.5503], ["O", 0.4948, 0.5243, 0.5479], ["O", 0.0526, 0.0013, 0.5514], ["O", 0.647, 0.1249, 0.9258], ["Nb", 0.9316, 0.7594, 0.624], ["O", 0.3744, 0.883, 0.5889], ["Nb", 0.74, 0.0265, 0.9365], ["O", 0.824, 0.7541, 0.5965], ["O", 0.9987, 0.526, 0.9661], ["O", 0.3606, 0.0607, 0.9257], ["O", 0.9752, 0.4008, 0.7307], ["O", 0.2784, 0.311, 0.6007], ["O", 0.9276, 0.4181, 0.7845], ["O", 0.8605, 0.3238, 0.8742], ["Nb", 0.9167, 0.4781, 0.7514], ["O", 0.7113, 0.2863, 0.5767], ["B", 0.1296, 0.9489, 0.5612], ["O", 0.2078, 0.1616, 0.7544], ["B", 0.8128, 0.466, 0.6182], ["O", 0.4202, 0.9487, 0.6345], ["O", 0.056, 0.6741, 0.7538], ["Nb", 0.58, 0.3064, 0.7176], ["O", 0.7825, 0.651, 0.5499], ["O", 0.6963, 0.6764, 0.9287], ["O", 0.4893, 0.1757, 0.5952], ["O", 0.9939, 0.4991, 0.5509], ["B", 0.157, 0.7281, 0.7718], ["Nb", 0.1886, 0.0183, 0.9474], ["O", 0.0903, 0.5666, 0.8312], ["O", 0.9123, 0.4836, 0.602], ["Nb", 0.9845, 0.3868, 0.8995], ["Nb", 0.7451, 0.426, 0.8809], ["O", 0.244, 0.6925, 0.6632], ["O", 0.474, 0.3925, 0.7302], ["O", 0.305, 0.1, 0.6355], ["O", 0.8971, 0.1786, 0.9153], ["O", 0.4004, 0.5369, 0.924], ["O", 0.8463, 0.4222, 0.9155], ["O", 0.9104, 0.8562, 0.6461], ["O", 0.5519, 0.986, 0.5493], ["O", 0.1791, 0.8728, 0.9655], ["O", 0.2456, 0.4033, 0.7646], ["O", 0.5563, 0.4829, 0.5872], ["Nb", 0.0962, 0.4897, 0.803], ["Nb", 0.8806, 0.7638, 0.9105], ["O", 0.547, 0.734, 0.5906], ["O", 0.647, 0.8052, 0.5504], ["O", 0.5065, 0.1495, 0.7318], ["O", 0.0883, 0.5739, 0.8833], ["O", 0.6846, 0.8608, 0.9644], ["Nb", 0.1155, 0.9, 0.8087], ["O", 0.601, 0.3676, 0.933], ["O", 0.9967, 0.7768, 0.8809], ["O", 0.8377, 0.5703, 0.635]]}, "structure_after_r2scan": {"lattice_angstrom": [[9.567, 5.524, 0.0], [-9.567, 5.524, 0.0], [0.0, 0.0, 54.245]], "sites_fractional": [["Ga", 0.0029, 0.5011, 0.5173], ["Ga", 0.1646, 0.8332, 0.5171], ["Ga", 0.0051, 0.9971, 0.5191], ["Ga", 0.1713, 0.3348, 0.5177], ["Ga", 0.3334, 0.6661, 0.5153], ["Ga", 0.3354, 0.1681, 0.5175], ["Ga", 0.5009, 0.5064, 0.5147], ["Ga", 0.6661, 0.8312, 0.5176], ["Ga", 0.5033, 0.9967, 0.5179], ["Ga", 0.6675, 0.3337, 0.5123], ["Ga", 0.8286, 0.6665, 0.5178], ["Ga", 0.8387, 0.169, 0.5192], ["N", 0.1659, 0.6678, 0.5054], ["N", 0.3377, 0.0021, 0.5063], ["N", 0.1683, 0.1661, 0.5058], ["N", 0.3314, 0.4999, 0.504], ["N", 0.5016, 0.8326, 0.5043], ["N", 0.5017, 0.3358, 0.505], ["N", 0.6676, 0.6688, 0.5039], ["N", 0.8373, 0.0012, 0.5075], ["N", 0.67, 0.167, 0.5062], ["N", 0.835, 0.5012, 0.5058], ["N", 0.9961, 0.8292, 0.5052], ["N", 0.0041, 0.3348, 0.5059], ["Ga", 0.1666, 0.6672, 0.4694], ["Ga", 0.3341, 0.0003, 0.4699], ["Ga", 0.1663, 0.1664, 0.4698], ["Ga", 0.3322, 0.4997, 0.4687], ["Ga", 0.5006, 0.8331, 0.4691], ["Ga", 0.4988, 0.3334, 0.4687], ["Ga", 0.6673, 0.6678, 0.4688], ["Ga", 0.8344, 1.0, 0.4705], ["Ga", 0.6672, 0.1649, 0.4693], ["Ga", 0.8351, 0.5022, 0.4691], ["Ga", 0.9991, 0.8331, 0.4696], ["Ga", 0.001, 0.3334, 0.4699], ["N", 0.0, 0.5, 0.4576], ["N", 0.1667, 0.8333, 0.4576], ["N", 0.0, 0.0, 0.4576], ["N", 0.1667, 0.3333, 0.4576], ["N", 0.3333, 0.6667, 0.4576], ["N", 0.3333, 0.1667, 0.4576], ["N", 0.5, 0.5, 0.4576], ["N", 0.6667, 0.8333, 0.4576], ["N", 0.5, 0.0, 0.4576], ["N", 0.6667, 0.3333, 0.4576], ["N", 0.8333, 0.6667, 0.4576], ["N", 0.8333, 0.1667, 0.4576], ["Ga", 0.0, 0.5, 0.4215], ["Ga", 0.1667, 0.8333, 0.4215], ["Ga", 0.0, 0.0, 0.4215], ["Ga", 0.1667, 0.3333, 0.4215], ["Ga", 0.3333, 0.6667, 0.4215], ["Ga", 0.3333, 0.1667, 0.4215], ["Ga", 0.5, 0.5, 0.4215], ["Ga", 0.6667, 0.8333, 0.4215], ["Ga", 0.5, 0.0, 0.4215], ["Ga", 0.6667, 0.3333, 0.4215], ["Ga", 0.8333, 0.6667, 0.4215], ["Ga", 0.8333, 0.1667, 0.4215], ["N", 0.1667, 0.6667, 0.4097], ["N", 0.3333, 1.0, 0.4097], ["N", 0.1667, 0.1667, 0.4097], ["N", 0.3333, 0.5, 0.4097], ["N", 0.5, 0.8333, 0.4097], ["N", 0.5, 0.3333, 0.4097], ["N", 0.6667, 0.6667, 0.4097], ["N", 0.8333, 1.0, 0.4097], ["N", 0.6667, 0.1667, 0.4097], ["N", 0.8333, 0.5, 0.4097], ["N", 0.0, 0.8333, 0.4097], ["N", 1.0, 0.3333, 0.4097], ["Ga", 0.1667, 0.6667, 0.3736], ["Ga", 0.3333, 1.0, 0.3736], ["Ga", 0.1667, 0.1667, 0.3736], ["Ga", 0.3333, 0.5, 0.3736], ["Ga", 0.5, 0.8333, 0.3736], ["Ga", 0.5, 0.3333, 0.3736], ["Ga", 0.6667, 0.6667, 0.3736], ["Ga", 0.8333, 1.0, 0.3736], ["Ga", 0.6667, 0.1667, 0.3736], ["Ga", 0.8333, 0.5, 0.3736], ["Ga", 0.0, 0.8333, 0.3736], ["Ga", 1.0, 0.3333, 0.3736], ["N", 0.0, 0.5, 0.3618], ["N", 0.1667, 0.8333, 0.3618], ["N", 0.0, 0.0, 0.3618], ["N", 0.1667, 0.3333, 0.3618], ["N", 0.3333, 0.6667, 0.3618], ["N", 0.3333, 0.1667, 0.3618], ["N", 0.5, 0.5, 0.3618], ["N", 0.6667, 0.8333, 0.3618], ["N", 0.5, 0.0, 0.3618], ["N", 0.6667, 0.3333, 0.3618], ["N", 0.8333, 0.6667, 0.3618], ["N", 0.8333, 0.1667, 0.3618], ["Ga", 0.0, 0.5, 0.3257], ["Ga", 0.1667, 0.8333, 0.3257], ["Ga", 0.0, 0.0, 0.3257], ["Ga", 0.1667, 0.3333, 0.3257], ["Ga", 0.3333, 0.6667, 0.3257], ["Ga", 0.3333, 0.1667, 0.3257], ["Ga", 0.5, 0.5, 0.3257], ["Ga", 0.6667, 0.8333, 0.3257], ["Ga", 0.5, 0.0, 0.3257], ["Ga", 0.6667, 0.3333, 0.3257], ["Ga", 0.8333, 0.6667, 0.3257], ["Ga", 0.8333, 0.1667, 0.3257], ["N", 0.1667, 0.6667, 0.3139], ["N", 0.3333, 1.0, 0.3139], ["N", 0.1667, 0.1667, 0.3139], ["N", 0.3333, 0.5, 0.3139], ["N", 0.5, 0.8333, 0.3139], ["N", 0.5, 0.3333, 0.3139], ["N", 0.6667, 0.6667, 0.3139], ["N", 0.8333, 1.0, 0.3139], ["N", 0.6667, 0.1667, 0.3139], ["N", 0.8333, 0.5, 0.3139], ["N", 0.0, 0.8333, 0.3139], ["N", 1.0, 0.3333, 0.3139], ["H", 0.3333, 1.0, 0.2951], ["H", 0.1667, 0.1667, 0.2951], ["H", 0.3333, 0.5, 0.2951], ["H", 0.5, 0.8333, 0.2951], ["H", 0.6667, 0.6667, 0.2951], ["H", 0.6667, 0.1667, 0.2951], ["H", 0.8333, 0.5, 0.2951], ["H", 0.0, 0.8333, 0.2951], ["H", 1.0, 0.3333, 0.2951], ["Ga", 0.003, 0.5041, 0.0013], ["Ga", 0.1666, 0.8352, 0.9994], ["Ga", 0.0028, 0.0022, 0.9993], ["Ga", 0.168, 0.3335, 0.9997], ["Ga", 0.3268, 0.6633, 0.9982], ["Ga", 0.3352, 0.1689, 0.9995], ["Ga", 0.4987, 0.5061, 0.0021], ["Ga", 0.669, 0.8346, 0.999], ["Ga", 0.4979, 0.0009, 0.0006], ["Ga", 0.6669, 0.3343, 0.0002], ["Ga", 0.8314, 0.6629, 0.0026], ["Ga", 0.8292, 0.1618, 0.9987], ["N", 0.1689, 0.6726, 0.0124], ["N", 0.332, 0.0016, 0.0121], ["N", 0.169, 0.1686, 0.0117], ["N", 0.3285, 0.5011, 0.0125], ["N", 0.4978, 0.8308, 0.0101], ["N", 0.5007, 0.3374, 0.0114], ["N", 0.6686, 0.6708, 0.0128], ["N", 0.8354, 0.9998, 0.0113], ["N", 0.6671, 0.1674, 0.0117], ["N", 0.8334, 0.4957, 0.013], ["N", 0.9991, 0.8332, 0.0114], ["N", 0.9977, 0.3303, 0.0105], ["Ga", 0.1679, 0.6683, 0.0478], ["Ga", 0.333, 0.0001, 0.0477], ["Ga", 0.1673, 0.1672, 0.0475], ["Ga", 0.3318, 0.5003, 0.048], ["Ga", 0.4992, 0.8322, 0.0469], ["Ga", 0.4999, 0.3335, 0.0477], ["Ga", 0.6671, 0.6681, 0.0483], ["Ga", 0.8337, 0.9999, 0.0473], ["Ga", 0.6673, 0.1669, 0.0476], ["Ga", 0.8333, 0.4987, 0.0484], ["Ga", 0.0007, 0.8341, 0.0476], ["Ga", 0.9995, 0.3322, 0.0471], ["N", 0.0, 0.5, 0.0597], ["N", 0.1667, 0.8333, 0.0597], ["N", 0.0, 0.0, 0.0597], ["N", 0.1667, 0.3333, 0.0597], ["N", 0.3333, 0.6667, 0.0597], ["N", 0.3333, 0.1667, 0.0597], ["N", 0.5, 0.5, 0.0597], ["N", 0.6667, 0.8333, 0.0597], ["N", 0.5, 0.0, 0.0597], ["N", 0.6667, 0.3333, 0.0597], ["N", 0.8333, 0.6667, 0.0597], ["N", 0.8333, 0.1667, 0.0597], ["Ga", 0.0, 0.5, 0.0958], ["Ga", 0.1667, 0.8333, 0.0958], ["Ga", 0.0, 0.0, 0.0958], ["Ga", 0.1667, 0.3333, 0.0958], ["Ga", 0.3333, 0.6667, 0.0958], ["Ga", 0.3333, 0.1667, 0.0958], ["Ga", 0.5, 0.5, 0.0958], ["Ga", 0.6667, 0.8333, 0.0958], ["Ga", 0.5, 0.0, 0.0958], ["Ga", 0.6667, 0.3333, 0.0958], ["Ga", 0.8333, 0.6667, 0.0958], ["Ga", 0.8333, 0.1667, 0.0958], ["N", 0.1667, 0.6667, 0.1076], ["N", 0.3333, 1.0, 0.1076], ["N", 0.1667, 0.1667, 0.1076], ["N", 0.3333, 0.5, 0.1076], ["N", 0.5, 0.8333, 0.1076], ["N", 0.5, 0.3333, 0.1076], ["N", 0.6667, 0.6667, 0.1076], ["N", 0.8333, 1.0, 0.1076], ["N", 0.6667, 0.1667, 0.1076], ["N", 0.8333, 0.5, 0.1076], ["N", 0.0, 0.8333, 0.1076], ["N", 1.0, 0.3333, 0.1076], ["Ga", 0.1667, 0.6667, 0.1436], ["Ga", 0.3333, 1.0, 0.1436], ["Ga", 0.1667, 0.1667, 0.1436], ["Ga", 0.3333, 0.5, 0.1436], ["Ga", 0.5, 0.8333, 0.1436], ["Ga", 0.5, 0.3333, 0.1436], ["Ga", 0.6667, 0.6667, 0.1436], ["Ga", 0.8333, 1.0, 0.1436], ["Ga", 0.6667, 0.1667, 0.1436], ["Ga", 0.8333, 0.5, 0.1436], ["Ga", 0.0, 0.8333, 0.1436], ["Ga", 1.0, 0.3333, 0.1436], ["N", 0.0, 0.5, 0.1554], ["N", 0.1667, 0.8333, 0.1554], ["N", 0.0, 0.0, 0.1554], ["N", 0.1667, 0.3333, 0.1554], ["N", 0.3333, 0.6667, 0.1554], ["N", 0.3333, 0.1667, 0.1554], ["N", 0.5, 0.5, 0.1554], ["N", 0.6667, 0.8333, 0.1554], ["N", 0.5, 0.0, 0.1554], ["N", 0.6667, 0.3333, 0.1554], ["N", 0.8333, 0.6667, 0.1554], ["N", 0.8333, 0.1667, 0.1554], ["Ga", 0.0, 0.5, 0.1915], ["Ga", 0.1667, 0.8333, 0.1915], ["Ga", 0.0, 0.0, 0.1915], ["Ga", 0.1667, 0.3333, 0.1915], ["Ga", 0.3333, 0.6667, 0.1915], ["Ga", 0.3333, 0.1667, 0.1915], ["Ga", 0.5, 0.5, 0.1915], ["Ga", 0.6667, 0.8333, 0.1915], ["Ga", 0.5, 0.0, 0.1915], ["Ga", 0.6667, 0.3333, 0.1915], ["Ga", 0.8333, 0.6667, 0.1915], ["Ga", 0.8333, 0.1667, 0.1915], ["N", 0.1667, 0.6667, 0.2033], ["N", 0.3333, 1.0, 0.2033], ["N", 0.1667, 0.1667, 0.2033], ["N", 0.3333, 0.5, 0.2033], ["N", 0.5, 0.8333, 0.2033], ["N", 0.5, 0.3333, 0.2033], ["N", 0.6667, 0.6667, 0.2033], ["N", 0.8333, 1.0, 0.2033], ["N", 0.6667, 0.1667, 0.2033], ["N", 0.8333, 0.5, 0.2033], ["N", 0.0, 0.8333, 0.2033], ["N", 1.0, 0.3333, 0.2033], ["H", 0.3333, 1.0, 0.2221], ["H", 0.1667, 0.1667, 0.2221], ["H", 0.3333, 0.5, 0.2221], ["H", 0.5, 0.8333, 0.2221], ["H", 0.6667, 0.6667, 0.2221], ["H", 0.6667, 0.1667, 0.2221], ["H", 0.8333, 0.5, 0.2221], ["H", 0.0, 0.8333, 0.2221], ["H", 1.0, 0.3333, 0.2221], ["Nb", 0.6499, 0.646, 0.5736], ["O", 0.0747, 0.0682, 0.6758], ["O", 0.1899, 0.1911, 0.9254], ["O", 0.6904, 0.2378, 0.7001], ["Nb", 0.2422, 0.2727, 0.7357], ["O", 0.4198, 0.2206, 0.6845], ["O", 0.1487, 0.7823, 0.7772], ["O", 0.7977, 0.1169, 0.9653], ["O", 0.8034, 0.6062, 0.9704], ["O", 0.2845, 0.6348, 0.9645], ["O", 0.0415, 0.0219, 0.966], ["B", 0.6159, 0.249, 0.5942], ["O", 0.8865, 0.7132, 0.7984], ["O", 0.498, 0.5611, 0.9703], ["Nb", 0.2215, 0.376, 0.9324], ["O", 0.9227, 0.6657, 0.9271], ["B", 0.1789, 0.5303, 0.6583], ["O", 0.8664, 0.2085, 0.5522], ["Nb", 0.9047, 0.3559, 0.5738], ["O", 0.4971, 0.028, 0.9673], ["O", 0.0319, 0.3315, 0.5953], ["O", 0.2416, 0.2901, 0.6528], ["O", 0.0969, 0.315, 0.9018], ["B", 0.8088, 0.2375, 0.705], ["O", 0.9906, 0.1992, 0.6406], ["Nb", 0.5456, 0.6716, 0.9426], ["O", 0.6843, 0.3696, 0.7416], ["O", 0.3668, 0.2093, 0.5511], ["O", 0.1334, 0.5606, 0.781], ["O", 0.6524, 0.3288, 0.9655], ["Nb", 0.1423, 0.3276, 0.6213], ["O", 0.3343, 0.6726, 0.5493], ["Nb", 0.2316, 0.8266, 0.6534], ["O", 0.093, 0.7793, 0.6289], ["O", 0.3443, 0.1644, 0.9653], ["Nb", 0.3224, 0.9881, 0.604], ["O", 0.1271, 0.4904, 0.9328], ["O", 0.1034, 0.4198, 0.6731], ["O", 0.9068, 0.0765, 0.773], ["Nb", 0.262, 0.1372, 0.6639], ["O", 0.2126, 0.3466, 0.551], ["O", 0.2088, 0.5103, 0.6342], ["O", 0.8115, 0.5015, 0.8553], ["Nb", 0.756, 0.4972, 0.9431], ["O", 0.866, 0.1769, 0.6906], ["O", 0.0971, 0.7612, 0.8333], ["Nb", 0.508, 0.1523, 0.9432], ["O", 0.5513, 0.8287, 0.9269], ["O", 0.5182, 0.3077, 0.8675], ["O", 0.661, 0.3031, 0.6173], ["Nb", 0.3596, 0.349, 0.5684], ["O", 0.7174, 0.5916, 0.8897], ["B", 0.1487, 0.5591, 0.9559], ["O", 0.0537, 0.9369, 0.9168], ["O", 0.1902, 0.3441, 0.9656], ["Nb", 0.9934, 0.6235, 0.8594], ["O", 0.1686, 0.9691, 0.586], ["Nb", 0.0768, 0.1468, 0.7816], ["O", 0.0864, 0.2831, 0.8076], ["Nb", 0.4702, 0.8062, 0.5684], ["O", 0.8211, 0.911, 0.9157], ["O", 0.006, 0.0638, 0.8744], ["O", 0.0979, 0.0157, 0.8016], ["O", 0.1567, 0.2768, 0.7063], ["Nb", 0.0079, 0.0913, 0.9053], ["O", 0.2263, 0.9412, 0.6767], ["Nb", 0.0392, 0.2207, 0.6762], ["O", 0.1583, 0.8494, 0.5501], ["O", 0.4852, 0.5146, 0.5481], ["O", 0.0451, 0.9904, 0.5517], ["O", 0.6249, 0.1014, 0.9258], ["Nb", 0.8888, 0.7123, 0.6267], ["O", 0.3587, 0.8561, 0.5895], ["Nb", 0.7171, 0.0052, 0.9376], ["O", 0.7986, 0.7259, 0.5981], ["O", 0.0315, 0.5342, 0.9682], ["O", 0.3469, 0.0535, 0.9254], ["O", 0.8858, 0.3058, 0.7266], ["O", 0.2631, 0.3011, 0.6003], ["O", 0.8578, 0.3376, 0.7836], ["O", 0.7852, 0.3038, 0.8862], ["Nb", 0.8512, 0.4008, 0.7515], ["O", 0.6989, 0.2813, 0.5741], ["B", 0.1195, 0.9341, 0.5614], ["O", 0.1551, 0.1013, 0.7508], ["B", 0.7845, 0.4287, 0.6191], ["O", 0.3873, 0.9205, 0.6348], ["O", 0.993, 0.5914, 0.7513], ["Nb", 0.527, 0.2408, 0.7149], ["O", 0.7748, 0.6417, 0.5501], ["O", 0.6883, 0.6409, 0.9318], ["O", 0.4752, 0.1491, 0.5925], ["O", 0.9887, 0.4967, 0.5513], ["B", 0.0961, 0.6496, 0.7696], ["Nb", 0.1755, 0.0075, 0.9465], ["O", 0.0185, 0.4831, 0.8315], ["O", 0.8905, 0.4648, 0.603], ["Nb", 0.9457, 0.367, 0.9054], ["Nb", 0.6673, 0.3977, 0.884], ["O", 0.2195, 0.6623, 0.6666], ["O", 0.4311, 0.3335, 0.7307], ["O", 0.2757, 0.0725, 0.6329], ["O", 0.8709, 0.1535, 0.9168], ["O", 0.3986, 0.5134, 0.9236], ["O", 0.8628, 0.4161, 0.9299], ["O", 0.8616, 0.8006, 0.6497], ["O", 0.5376, 0.9736, 0.55], ["O", 0.1717, 0.8676, 0.9654], ["O", 0.1909, 0.3405, 0.7622], ["O", 0.5426, 0.464, 0.5873], ["Nb", 0.0282, 0.4105, 0.8032], ["Nb", 0.8633, 0.7548, 0.9067], ["O", 0.5319, 0.7139, 0.5903], ["O", 0.6401, 0.7975, 0.5509], ["O", 0.4424, 0.081, 0.7281], ["O", 0.0403, 0.5301, 0.8838], ["O", 0.6732, 0.8403, 0.9646], ["Nb", 0.0596, 0.8264, 0.8038], ["O", 0.6034, 0.3528, 0.9206], ["O", 0.9739, 0.7541, 0.8782], ["O", 0.793, 0.5216, 0.6371]]}, "definitions": "The barrier for holes is the channel's valence edge less the insulator's, and that for electrons is the insulator's conduction edge less the channel's. By our own rule, the glass's valence edge passes over one filled level for every 20 anions, which in oxides usually puts it 0.2 to 0.7 eV under the highest, and with nitrogen can put it further. Its conduction edge passes over up to as many empty levels that are spread over fewer than ten atoms.", "run_times": ["r²SCAN and HSE06 on the channel's crystal (4 atoms): 11 s on 16 vCPUs (Intel Xeon).", "melt, quench and vibrations of the glass with PET-MAD, 6 runs (99 atoms): 1,701 to 2,218 s each on 4 vCPUs (AMD EPYC).", "r²SCAN relaxation of the glass in the DFT code, 6 runs (99 atoms): 185 to 452 s each on 16 vCPUs (AMD EPYC, Intel Xeon).", "levels of the glass in the DFT code, once with HSE06 and twice with dielectric-dependent PBE0, 6 runs (99 atoms): 389 to 555 s each on 16 vCPUs (Intel Xeon).", "melt and quench of the insulator on the channel with PET-MAD, 10 runs (289 atoms): 1,001 to 1,635 s each on 16 vCPUs (AMD EPYC, Intel Xeon).", "r²SCAN relaxation of the stack in the DFT code, 10 runs (379 atoms): 459 to 835 s each on 16 vCPUs (AMD EPYC, Intel Xeon)."]}